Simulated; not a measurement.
{"step": "PtCl2(CO)2* → PtCl(CO)2* + Cl*", "covered_by": "Cl*, 9 in the cell, or 5.7 a nm²", "face": "PtSi(011)", "about": "Part of a network of reactions for the thermal atomic layer deposition of PtSi on itself. The slab was cut from the crystal at rev-vdW-DF2's lattice (a = 5.657, b = 3.626, c = 5.967 Å), and is 8.2 Å thick, with its lowest 50% of atoms held and Si outermost. In rev-vdW-DF2 it had the lowest surface energy of 37 endings of 9 low-index faces that aren't polar, each in its smallest cell, at chemical potentials midway between those of the film's equilibria with its two neighbouring solids. In rev-vdW-DF2's tests of this slab with Cl, CO and an adatom, a finer k-mesh than the energies' moved an energy of adsorption by up to 0.02 eV (1.4%), and more held layers by 0.11 eV (9.7%), where the percentages are of those energies' mean size.", "method": "Plane-wave PAW DFT in our DFT code. rev-vdW-DF2 made the structures and vibrations, from starts that learned potentials proposed, and r²SCAN+rVV10, optB88-vdW and RPBE are single points on those structures. optB88-vdW is close kin to rev-vdW-DF2, so their agreement shows little. RPBE has no dispersion, so it binds large fragments too weakly, to the slab and to each other. A star marks what is adsorbed. Energies are electronic, with no zero-point energy unless they say so. PET-MAD ran with D3 dispersion. The slab is Pt48Si48, with its lowest 48 atoms held, in a cell of 1.58 nm² by 27.5 Å, with a dipole correction. Its k-mesh is 2×2 shifted for structures and 2×2 shifted for energies, which are extrapolated from a Gaussian smearing of 0.2 eV. Each energy had a search for lower electronic states. rev-vdW-DF2's also tested for a magnet, and the other methods have spin only where it found one. In a bond or a structure the slab's atoms are marked (s) and the layer's (l), and z is from the slab's highest atom under the layer alone. Atoms count as bonded within 1.22 times the sum of their covalent radii plus 0.1 Å, and hollows of different stacking aren't told apart. Wavenumbers are with the slab held still, so by the reduced mass the stretch of a bond to one of its atoms is too low, by up to about half where that atom is much the lighter. The layer is held still too, so the stretch of a heavy atom's bond to one of its light atoms can be several times too low. The layer's copies are spectators, and whatever the equation names is added to them. Every structure has that same count, which stay whole on the slab but are arranged anew, and its energy is taken against the layer alone, as its own search arranged it, which needn't be the lowest way. What is added can squeeze the spectators into the rest of a small cell, which can cost more than on a wide face at this coverage. Only a metal atom that is added, bare or in a complex, may bond to spectators, and not if one of its ligands is their like. Any other bond to one counts as another species, and so as another step. Whether such a layer would form, or last at a process's temperature, isn't tested here. Each reactant and product is at its lowest found, in a cell of its own with the whole layer. But PtCl2(CO)2* was sought by landing the free molecule, so a lower form may lie behind a barrier. A path may pass through such a form, and the values still count from the given one.", "the_layer_alone_in_rev-vdW-DF2": {"copies_by_their_bonds": {"Cl to 1 Si": 8, "Cl to 1 Pt and 1 Si": 1}}, "search": "The learned potential PET-MAD began 18 scans and 40 guesses with the bonds half made, tried tops in 112 further arrangements of the spectators, and refined the lowest. DFT tried 3 of its lowest paths, and a lower one may exist. Moves between sites, of the spectators too, are taken to be faster than the step.", "known_errors": ["Against 15 barriers of small molecules on Ru, Rh, Ir and NiAl, derived from measurements (three are those of functionals that match molecular beams, one of them RPBE), the mean absolute error was 0.41 eV (46% of the mean size) in rev-vdW-DF2, 0.50 (55%) in r²SCAN+rVV10, 0.35 (39%) in optB88-vdW and 0.16 (18%) in RPBE. On average rev-vdW-DF2 put the 7 from the gas 0.56 eV (77%) too low, the 5 splittings on the surface 0.29 eV (31%) too low and the 3 recombinations 0.28 eV (22%) too high. In rev-vdW-DF2, 29 differences between them of over 0.2 eV (0.87 on average) were 58% off, and 86% had the right sign. So rev-vdW-DF2 missed our pass mark (0.2 eV and 25%, with differences under 50% off and 85% right in sign). RPBE met it. Trends between faces are barely tested. No measured case had a halogen, a precursor or a large ligand, or was on Mo or a silicide.", "In all 26 whole reactions that were checked against tabulated enthalpies (of metal halides, carbonyls and RuO₄), all four methods put the way from the gaseous precursor to the film too far uphill, by a mean 1.6 to 1.9 eV a molecule (47% to 57% of the mean size). Their spread doesn't show this error, and how it's shared among the steps is unknown.", "That check is of clean faces. Among spectators only two values were checked, water's binding among O on Ru and CO's barrier to burning among O on Rh (with 0.44 of a layer, against the measured 0.5), and the mean absolute error was 0.18 eV (20% of the mean size) in rev-vdW-DF2, 0.33 (37%) in r²SCAN+rVV10, 0.18 (21%) in optB88-vdW and 0.27 (30%) in RPBE. These are too few for a pass.", "A lower arrangement may exist. A fragment that is no step's reactant has seldom had such a start.", "Of 161 random states and tops on covered faces, a search twice as long from another seed found one lower by over 0.1 eV for 29 (18%), by 1.12 eV at most, and only a higher one for 25. It found one for 1 of the 2 that had none.", "In 14 random cases with no spin in the narrower cells, VASP's r²SCAN+rVV10 gave the saddles' heights over their two ends within 0.008 eV of this program's on average (1.0% of their mean size), and 0.04 eV at worst."], "outcome": "The top is a saddle that was converged on DFT's forces, with a negative curvature along its mode. DFT relaxations from its two sides gave the structures before and after it. Those could stop at 0.05 eV/Å, so either may be a shelf and no true minimum. The saddle's mode hardly changes the reacting Pt–Cl distance, so it's mainly another motion, such as a turn, a slide or an approach to the slab.", "top_above_the_reactants_eV": {"covered": {"r²SCAN+rVV10": 1.62, "optB88-vdW": 1.45, "RPBE": 3.45}}, "top_above_the_free_molecule_eV": {"covered": {"r²SCAN+rVV10": 1.11, "optB88-vdW": 0.87, "RPBE": 3.62, "signs": "agree"}}, "entrance": {"about": "A rough estimate of what it costs to get through the layer. PET-MAD pressed the molecule through the layer onto the slab and lifted it off in several ways, and DFT relaxed only the highest point of the lowest one or two, with the height of its centre held and springs that keep its bonds from stretching far, which can raise it. A point whose layer then moved by over 0.8 Å is passed over, so the easiest way in may be lower. It lay 2.7 Å from the slab. That is no saddle, it includes any rearranging of the layer, and the factor has no entropy. In rev-vdW-DF2 it takes 0.9 eV/Å to hold it there, so it's on a steep slope, and the top lies elsewhere. The layer moved by up to 0.3 Å in that relaxation, so a point further in may lie higher.", "above_the_free_molecule_eV": {"rev-vdW-DF2": 0.72, "r²SCAN+rVV10": 0.53, "optB88-vdW": 0.65, "RPBE": 2.6, "range": "2.07 eV, 184% of their mean size (0.19 eV without RPBE)", "signs": "agree"}, "°C": [200, 300, 400], "log10_Boltzmann_factor": {"rev-vdW-DF2": [-7.7, -6.3, -5.4], "r²SCAN+rVV10": [-5.6, -4.6, -4.0], "optB88-vdW": [-6.9, -5.7, -4.8], "RPBE": [-27.7, -22.9, -19.5], "range": [22.1, 18.3, 15.5], "range_without_RPBE": [2.1, 1.7, 1.4]}}, "rates": {"about": "By transition-state theory, at kT/h over the highest in free energy of the top and the two sides, with no tunnelling, diffusion or count of equivalent paths. Where two fragments meet, a constant is per site, and is to be multiplied by both coverages. The adsorbate's atoms vibrate harmonically on a rigid slab, with imaginary modes and those under 50 cm⁻¹ raised to that, which understates the entropy of what is loosely bound. They leave out the layer's own vibrations and the entropy of its arrangements. The products apart have no energy here, so no rise to them is counted.", "°C": [200, 300, 400], "forward": {"rev-vdW-DF2_zero_point_change_to_the_top_eV": -0.02, "rev-vdW-DF2_prefactor_over_the_top_at_300_°C_per_s": "7.7e+10", "log10_rate_constant_per_s": {"rev-vdW-DF2": [-4.9, -2.1, -0.2], "r²SCAN+rVV10": [-6.1, -3.1, -1.1], "optB88-vdW": [-4.3, -1.7, 0.2], "RPBE": [-25.6, -19.3, -14.8], "range": [21.3, 17.6, 15.0], "range_without_RPBE": [1.8, 1.4, 1.3]}}, "from_the_gas": {"about": "Of an ideal gas that is trapped at every collision, and then either leaves or takes this step, on 15 sites a nm². It assumes a free way to where the path begins, which may be a ready hole in the layer, so the real chance may be orders of magnitude lower, as by the entrance's factor.", "collisions_per_site_and_s_at_10_Pa": [4500.0, 4100.0, 3800.0], "log10_chance_per_collision_if_the_way_in_is_free": {"rev-vdW-DF2": [-17.9, -15.7, -14.2], "r²SCAN+rVV10": [-18.2, -16.0, -14.4], "optB88-vdW": [-15.7, -13.9, -12.6], "RPBE": [-45.0, -38.1, -33.3], "range": [29.3, 24.2, 20.7], "range_without_RPBE": [2.5, 2.1, 1.8]}}}, "in_rev-vdW-DF2": {"apart": {"PtCl2(CO)2*": "it lies clear of the slab"}, "along_the_path": {"before": {"eV_against_the_top_on_the_structures_mesh": -0.17, "parting_Pt1–Cl6_Å": 2.68, "bonded": "Pt to 1 Pt and 1 Si; C to 1 Si; Cl to 1 Pt (×2)"}, "top": {"eV_against_the_top_on_the_structures_mesh": 0.0, "parting_Pt1–Cl6_Å": 3.29, "bonded": "Pt to 1 Pt and 1 Si; C to 1 Si; Cl to 2 Pt; Cl to 1 Pt"}, "after": {"eV_against_the_top_on_the_structures_mesh": -0.01, "parting_Pt1–Cl6_Å": 3.31, "bonded": "Pt to 1 Pt; C to 1 Si; Cl to 2 Pt; Cl to 1 Pt"}}, "at_the_top": {"bonds_to_the_slab_Å": {"Pt1–Pt(s)": [2.69], "Pt1–Si(s)": [2.83], "C4–Si(s)": [1.97], "Cl6–Pt(s)": [2.57, 2.66], "Cl7–Pt(s)": [2.56]}, "own_bonds_Å": {"Pt1–C2": 1.9, "C2–O3": 1.14, "Pt1–C4": 1.99, "C4–O5": 1.2, "Pt1–Cl7": 2.5}, "bader_charge_e": -1.16, "bader_charges_e": {"Pt1": 0.31, "C2": 1.1, "O3": -1.07, "C4": 0.38, "O5": -1.05, "Cl6": -0.41, "Cl7": -0.42}, "work_function_eV": {"the_layer_alone": 5.52, "with_it": 5.62}, "wavenumbers_cm-1": "33 53 70 81 91 98 112 116 158 183 204 221 261 351 368 427 456 488 706 1680 2078", "to_the_nearest_spectators_Å": ["C4–Cl(l) 3.08", "Pt1–Cl(l) 3.23", "Cl6–Cl(l) 3.29"], "structure_Å": "Pt1 0.00 0.00 1.09; C2 0.39 -0.12 2.95; O3 0.65 -0.22 4.06; C4 -0.63 1.87 1.37; O5 -0.36 2.55 2.32; Cl6 2.63 1.96 0.78; Cl7 0.66 -2.41 1.02; Pt(s) -0.36 0.04 -1.57; Si(s) -2.33 -0.99 -0.18; Si(s) -1.92 2.66 0.10; Pt(s) 4.02 1.38 -1.40; Pt(s) 1.20 2.57 -1.26; Pt(s) 1.83 -2.09 -1.24; Cl(l) -3.23 3.51 1.50; Cl(l) -2.90 -1.19 1.85; Cl(l) 3.83 -0.97 1.69"}}, "notes": ["On the clean face's lowest proposed path DFT found no saddle, as it only falls towards the products, so there is no top to compare.", "PtCl2(CO)2* is bound differently on the clean face (Pt to 1 Pt and 1 Si; C to 1 Si; Cl to 1 Pt (×2)), so the two faces' values are of unlike states.", "In RPBE the reactant lies above the free molecule at this structure, so barriers and rates from that state mean little there."], "doubts": ["Some of these results are doubtful; see the notes after them."], "notes_on_the_results": {"doubts": ["PtCl2(CO)2* on the clean face has a pose 0.34 eV lower in rev-vdW-DF2 that counts as broken, though its Pt–Cl distance is only 2.81 Å, so its energy depends on where a bond is taken to end.", "In rev-vdW-DF2 4 of 5 starts of PtCl2(CO)2* on the clean face didn't stay as they were. The lowest of those became Pt(CO)2* + 2 Cl*, 2.18 eV below the given state, which may be short-lived.", "On PET-MAD 97 of 112 starts of PtCl2(CO)2* on the clean face broke up, so it may split as it lands. Its state is only the lowest that stayed whole.", "On a rigid slab the saddle has no imaginary mode, so its lowest one is left out of the rates.", "The top, with the layer, moves an atom of the slab by about 1.1 Å, so it doesn't simply lie on the face as that was cut."]}, "run_times": ["a search for a fragment's layers with the learned potential PET-MAD (120 atoms): 2,849 s on 16 vCPUs (AMD EPYC).", "anneals by molecular dynamics, and relaxations with a learned potential, and not DFT (105 atoms): 107 s on one shared H100.", "relaxations with a learned potential, and not DFT (105 atoms): 1 s on one shared H100.", "rev-vdW-DF2 relaxation of a slab in our DFT code, 3 runs (105 atoms): 108 to 266 s each on 16 vCPUs (AMD EPYC, Intel Xeon).", "rev-vdW-DF2 single point on a slab in our DFT code, with a search for lower electronic states, 4 runs (105 to 112 atoms): 89 to 600 s each on 16 vCPUs (AMD EPYC, Intel Xeon).", "a search for a fragment's poses with the learned potential PET-MAD (103 atoms): 3,797 s on 16 vCPUs (Intel Xeon).", "a search for a step's saddles with the learned potential PET-MAD, 2 runs (103 to 112 atoms): 2,173 to 2,582 s each on 16 vCPUs (AMD EPYC, Intel Xeon).", "a search for a fragment's poses among spectators with the learned potential PET-MAD (112 atoms): 1,944 s on 16 vCPUs (AMD EPYC).", "rev-vdW-DF2 search for a saddle and its ends in our DFT code, with the learned potential PET-MAD choosing the steps (112 atoms): 3,288 s on 16 vCPUs (AMD EPYC).", "r²SCAN+rVV10 single point on a slab in our DFT code, with a search for lower electronic states, 2 runs (105 to 112 atoms): 147 to 199 s each on 16 vCPUs (AMD EPYC).", "optB88-vdW single point on a slab in our DFT code, with a search for lower electronic states, 2 runs (105 to 112 atoms): 31 to 67 s each on 16 vCPUs (AMD EPYC).", "RPBE single point on a slab in our DFT code, with a search for lower electronic states, 2 runs (105 to 112 atoms): 33 to 38 s each on 16 vCPUs (AMD EPYC).", "rev-vdW-DF2 force constants of an adsorbate by finite differences in our DFT code, 2 runs (112 atoms): 606 to 1,021 s each on 16 vCPUs (AMD EPYC, Intel Xeon)."]}